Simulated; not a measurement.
{"formula": "Ni2CuZn", "space_group": "P4/mmm", "property": "electric field gradients and quadrupole couplings", "method": {"name": "r²SCAN", "program": "our DFT code", "known_error": "In our tests on 74 crystals, 83 quadrupole couplings of various elements lay typically 10% from the measured ones, and within 25% four times in five, though small ones can be far off."}, "notes": ["The gradients are for atoms at rest. Vzz is the tensor's principal value of largest size. A coupling is the size of eQVzz/h, for the isotope's tabulated quadrupole moment Q (Stone, IAEA, INDC(NDS)-0833, 2021).", "The gradient at Ni is less sure than the known error says. In our repeats of gradients over 0.3 × 10²¹ V/m² that passed our other checks, our DFT code's and VASP's sizes differed by over a quarter at 17 of 48 sites of Ni and 12 of 44 of Ir, against 4% of all others."], "caution": "Some of these results are doubtful; see the notes after them.", "structure": {"cell": {"a": 3.978, "c": 2.829}, "sites": [["Ni", "2e", 0, 0.5, 0.5], ["Cu", "1a", 0, 0, 0], ["Zn", "1c", 0.5, 0.5, 0]], "relaxed_in": "r²SCAN", "starting_structure": "a calculated one from the Alexandria database"}, "values": {"sites": {"Ni": {"Vzz_1e21_V_per_m2": -0.91, "asymmetry": 0.79, "isotope": "61Ni", "quadrupole_coupling_size_MHz": 3.58, "highest_NQR_line_MHz": 1.97}, "Cu": {"Vzz_1e21_V_per_m2": -0.71, "asymmetry": 0.0, "Vzz_axis": "along c", "isotope": "63Cu", "quadrupole_coupling_size_MHz": 3.77, "highest_NQR_line_MHz": 1.88}, "Zn": {"Vzz_1e21_V_per_m2": 0.63, "asymmetry": 0.0, "isotope": "67Zn", "quadrupole_coupling_size_MHz": 1.85, "highest_NQR_line_MHz": 0.556}}}, "ground_state": {"method": "r²SCAN", "program": "our DFT code", "energy_above_hull_meV_per_atom": 28, "magnetic_order": "none"}, "notes_on_the_results": {"notes": ["By Löwdin's projections, Cu's d orbitals hold 9.76 electrons, and dxy + dx²−y² − (dxz + dyz)/2 − dz² is −0.01, with z along the axis of Vzz. These counts move charge from anions to cations, so they compare only between sites with like neighbours, and to about 0.03 electron. A positive imbalance makes Vzz more positive, but uneven p orbitals, which aren't counted, often outweigh it.", "At Ni and Zn, a coarser mesh of k-points may change the gradient by up to a quarter, or by 0.04 × 10²¹ V/m² where it is small.", "The remaining notes are on the crystal's structure and ground state.", "The crystal's relaxation began in space group Cmmm with 4 atoms in the primitive cell, and ended within 0.03 Å of the higher symmetry of space group P4/mmm.", "Another structure of this formula, one from the Materials Project in space group Fm-3m, lies 6 meV per atom below the crystal."]}, "run_times": {"this_property": ["Our DFT code, r²SCAN single point with electric field gradients (4 atoms, 21,600 k-points): 22 s on 16 vCPUs (Intel Xeon).", "Our DFT code, r²SCAN single point with electric field gradients (4 atoms, 8,550 k-points): 32 s on 4 vCPUs (Intel Xeon).", "Our DFT code, r²SCAN single point (4 atoms, 4,608 k-points): 22 s on 4 vCPUs (Intel Xeon).", "Together these used 9.5 vCPU-minutes."]}}